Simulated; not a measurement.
{"formula": "Mg7Si4O14(OH)2", "space_group": "C2", "property": "the elastic constants, and the bulk, shear and Young's moduli", "method": {"name": "small strains, starting from the crystal as relaxed in rev-vdW-DF2", "program": "VASP 6.6.1", "run_in": "rev-vdW-DF2", "as_run": ["VASP strained the relaxed crystal, in rev-vdW-DF2."], "by_quantity": ["elastic constant C₁₁, elastic constant C₁₂, elastic constant C₁₃, elastic constant C₃₃, elastic constant C₄₄, elastic constant C₆₆: rev-vdW-DF2; in the model cell's axes, which needn't be the real crystal's"], "in_general": "The cell is strained slightly along each independent direction, its atoms are relaxed, and the elastic constants are read from the stresses, in the ground state's own method and magnetic order. The moduli are Hill's means for a dense polycrystal at 0 K. They say how a perfect crystal gives at first, and nothing of when it yields or breaks. Our DFT code, VASP or ABINIT gives the forces and stresses, and our own scripts fit the constants to them. Outside our DFT code they also relax the atoms, and they correct VASP's stress for its cutoff.", "caveats": ["Real hydrous wadsleyite has its Mg vacancies mostly on one site, at random, with H on the O beside them. This is an ordered model of it."]}, "notes": ["VASP strained the relaxed crystal, in rev-vdW-DF2."], "values": {"bulk_modulus_in_GPa": 137, "shear_modulus_in_GPa": 90, "Young's_modulus_in_GPa": 221}, "structure": {"cell": {"a": 10.254, "b": 11.666, "c": 5.699, "beta": 126.47}, "sites": [["Mg", "2a", 0, 0, 0], ["Mg", "2a", 0, 0.2678, 0], ["Mg", "2b", 0, -0.0086, 0.5], ["Mg", "4c", 0.2211, 0.6336, 0.9801], ["Mg", "4c", 0.2275, 0.3776, -0.0522], ["H", "4c", 0.0687, 0.1689, 0.4138], ["Si", "4c", 0.1371, 0.5044, 0.3815], ["Si", "4c", 0.1341, 0.7606, 0.3891], ["O", "4c", 0.0107, 0.399, 0.2519], ["O", "4c", 0.0038, 0.8685, 0.252], ["O", "4c", 0.0178, 0.1284, 0.7672], ["O", "4c", 0.0337, 0.6321, 0.2862], ["O", "4c", 0.2491, 0.5063, 0.2587], ["O", "4c", 0.2514, 0.5085, 0.7441], ["O", "4c", 0.2428, 0.7533, 0.2667], ["O", "4c", 0.2475, 0.7591, 0.7508]], "relaxed_in": "rev-vdW-DF2", "starting_structure": "a guess, made by putting two H in place of one Mg in eight in wadsleyite from the Crystallography Open Database"}, "notes_on_the_results": {"notes": ["Elastic constants in GPa (atoms relaxed under strains of about 1%, x along a and y in the plane of a and b): C₁₁ = 249, C₁₂ = 63.4, C₁₃ = 84.2, C₂₂ = 281, C₂₃ = 69.9, C₃₃ = 272, C₄₄ = 86.5, C₅₅ = 89.6, C₆₆ = 81.6, C₁₅ = −20.9, C₂₅ = 12.6, C₃₅ = −12.2, C₄₆ = 2.6.", "A polycrystal, by Hill's mean: bulk modulus 137 GPa, shear modulus 89.5 GPa, Young's modulus 221 GPa, Poisson's ratio 0.23."]}, "run_times": {"this_calculation": ["The learned potential PET-OMat, finite-difference Hessian to precondition DFT's relaxation, 9 runs (29 atoms): 24 to 42 s each on 4 vCPUs (AMD EPYC), summing to 4.9 min.", "VASP, rev-vdW-DF2 relaxation in a fixed cell for the elastic constants, 9 runs (29 atoms, 72 k-points): from 3.5 min (2 steps) to 15 min (5 steps) on 32 vCPUs, summing to 73 min.", "Together these used 39 vCPU-hours."]}}